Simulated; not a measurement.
{"material": "amorphous SiO₂/largely crystalline HfO₂ with an oxide layer of 50% Li and 50% Mg", "family": "dipole layers between amorphous silica and largely crystalline hafnia", "design": {"dopant": "Li", "codopant": "Mg", "share": 50}, "added_cations_1e14_per_cm2": {"Li": 3.63, "Mg": 3.63}, "method": "Learned potentials made this structure. NEP89 quenched the two films, and PET-MAD relaxed them, and then, with every mass set to 25 u, melted the middle of the stack at 5000 K, held it at 3200 K for 4.5 ps, cooled it to 1400 K in 9 ps and then to 100 K, and relaxed it. r²SCAN at 500 eV (PAW, Γ point, dipole correction) then relaxed it for up to 12 steps, towards 0.12 eV/Å. Atoms tagged 0 stayed where the potentials put them, and those tagged 2 moved as one body. The undoped stacks' and crystalline oxides' values were calculated beforehand in the DFT code, with the same PAW files. A threshold shift is the vacuum step of a blank, which is the same stack with a layer of HfO₂, less this stack's.", "check_against_measurements": "This method missed its check: for six elements, differences between mean shifts were 0.32 V off, where 0.25 was allowed and predicting no change gives 0.44. That supports a large change's direction, and not its size. The other quantities are unchecked. No measured shift was compared for Li.", "limits": "There is no silicon channel, gate metal or fixed charge, and the layer was put at the interface by hand. The potentials have no explicit long-range electrostatics. PET-MAD's energies favour large dipoles more than r²SCAN's do, so it probably exaggerates differences between layers. The slab's free faces can set its gap. The melt's height is fixed by an assumed volume for each oxide, which the added thickness mostly repeats.", "note": "This is one small glass. Its step scatters from glass to glass by 0.6 to 1.2 V, depending on the layer, so only the mean of many is a prediction. A state's shares are as the DFT code divides it among the atoms, and another division would give other shares.", "zero_of_the_shifts": "The blank only adds HfO₂ to HfO₂, which should shift nothing, yet its vacuum step lies 0.26 ± 0.05 V from that of the stack with no layer, for an unknown cause. So the zero of these shifts is unsure by about that much, and those from the blank were mostly more negative than the measured ones.", "threshold_shift_of_all_cells_V": {"mean": -0.678, "standard_error": 0.085, "cells": 128, "mean_from_the_stack_with_no_layer": -0.414}, "r2SCAN": {"vacuum_step_hafnia_less_silica_eV": 0.72, "slab_gap_eV": 3.359, "highest_filled_state_shares": {"O": 0.93, "Si": 0.0, "Hf": 0.07, "Mg": 0.0, "Li": 0.0}, "lowest_empty_state_shares": {"O": 0.67, "Si": 0.28, "Hf": 0.0, "Mg": 0.01, "Li": 0.03}, "threshold_shift_V": -2.396, "largest_force_left_eV_per_angstrom": 0.1, "dopants": {"Li": {"effective_coordination_number": 2.95, "oxygen_bond_angstrom": 1.931, "share_of_its_oxygens_on_Si": 0.83, "share_of_its_oxygens_on_Hf": 0.42}, "Mg": {"effective_coordination_number": 4.35, "oxygen_bond_angstrom": 2.047, "share_of_its_oxygens_on_Si": 0.53, "share_of_its_oxygens_on_Hf": 0.59}}, "Si_O_Si_bridges": 40, "oxygens_on_one_Si": 16, "O_O_bonds": 0}, "structure_from_the_learned_potentials": {"cell_angstrom": [10.5, 10.5, 28.0], "elements": "O O O O Si O O Si Si Si O O Si O O O O Si Si O O O O O Si Si O Si O O O O O Si Si Si O Si Si Si Si O O O O O O Si O O O O O O O O O O Si Si Si O O Si O O Si O O O Si O O O Hf O O Hf O O O Hf O O Hf O Hf Hf O O O O Hf Hf Hf O O O Hf Hf O O O O O O O Hf Hf Hf Hf O O Hf Hf O O O O Hf O O Hf Hf O Hf O Hf O O O Hf O O O O O O Hf O O O O O Mg Mg O O O Mg Li Li Li Mg O Li O O", "tags": "01001011111001110110111010011010100000000111001001101010000100000110111021211212122221222112111221122222221111111222111112112112121212122222121111111111111111", "positions_angstrom": [[6.782, 2.084, 7.578], [9.381, 8.507, 10.91], [2.41, 1.189, 8.376], [6.141, 0.869, 5.339], [3.03, 7.12, 15.759], [6.708, 7.78, 6.607], [5.047, 8.904, 11.028], [10.095, 2.103, 10.861], [10.228, 4.831, 9.842], [8.126, 0.045, 14.443], [2.368, 2.812, 12.567], [4.824, 8.987, 5.46], [7.979, 6.825, 7.025], [4.709, 4.243, 12.987], [4.702, 6.256, 9.953], [1.059, 4.619, 10.812], [10.348, 5.186, 8.26], [2.141, 0.487, 9.829], [8.588, 7.41, 9.997], [9.706, 1.882, 7.981], [1.038, 1.506, 10.366], [8.343, 9.672, 13.071], [9.302, 6.008, 10.448], [5.014, 4.557, 7.776], [4.997, 0.05, 11.087], [10.426, 5.354, 6.645], [1.465, 5.712, 6.193], [1.15, 3.845, 12.288], [1.996, 9.414, 9.49], [2.702, 5.34, 8.471], [9.514, 3.395, 10.063], [10.083, 3.88, 6.088], [10.409, 2.663, 12.357], [9.359, 0.531, 8.815], [7.016, 2.098, 5.966], [4.957, 0.007, 6.067], [5.346, 5.989, 5.517], [6.513, 0.741, 8.435], [1.21, 9.049, 8.099], [5.143, 7.518, 6.127], [9.977, 2.309, 6.434], [7.035, 7.401, 10.375], [0.376, 10.266, 12.395], [0.834, 4.93, 13.406], [9.336, 6.486, 6.15], [7.905, 10.429, 8.454], [3.489, 0.646, 10.663], [2.366, 6.455, 7.344], [0.948, 1.643, 6.1], [5.177, 0.95, 12.38], [5.877, 0.864, 9.909], [7.331, 5.355, 7.214], [2.086, 8.078, 16.74], [8.602, 1.874, 5.626], [4.095, 3.582, 9.993], [1.222, 7.476, 7.889], [6.362, 3.542, 5.565], [3.753, 7.246, 6.99], [2.174, 0.802, 6.78], [5.544, 7.282, 10.947], [5.979, 4.816, 6.495], [10.334, 9.829, 8.374], [5.356, 10.391, 7.664], [4.13, 4.898, 9.092], [1.809, 9.721, 6.751], [2.703, 5.548, 15.362], [5.907, 5.304, 13.381], [3.577, 0.885, 5.959], [9.13, 0.908, 10.383], [5.673, 6.631, 12.436], [9.757, 9.12, 12.427], [8.545, 7.534, 8.345], [7.602, 5.638, 20.835], [5.704, 2.708, 15.021], [2.35, 6.757, 21.132], [4.262, 4.196, 17.015], [2.394, 7.858, 14.409], [9.352, 1.506, 21.133], [9.423, 4.522, 15.314], [7.6, 8.164, 20.643], [7.336, 4.417, 16.818], [4.1, 4.173, 22.232], [4.092, 2.917, 20.648], [5.85, 8.13, 22.594], [2.35, 1.508, 21.133], [0.519, 9.871, 17.691], [5.852, 6.756, 21.126], [4.099, 9.422, 22.229], [2.353, 5.323, 22.661], [7.518, 6.888, 16.911], [0.267, 2.014, 16.927], [0.597, 8.164, 20.645], [9.352, 0.497, 17.36], [2.17, 1.235, 16.612], [5.714, 5.791, 17.253], [5.853, 5.322, 22.655], [0.598, 2.914, 20.65], [8.349, 1.647, 14.143], [4.062, 3.92, 15.031], [5.851, 1.506, 21.131], [9.351, 2.878, 22.603], [2.348, 8.13, 22.601], [5.85, 0.07, 22.658], [2.351, 0.072, 22.659], [4.1, 0.391, 20.839], [7.6, 2.914, 20.647], [5.953, 6.976, 18.946], [9.202, 5.602, 17.017], [7.498, 3.135, 18.533], [0.385, 3.245, 18.555], [4.33, 2.825, 18.501], [4.145, 1.255, 17.056], [2.337, 2.792, 15.369], [0.6, 9.419, 22.23], [7.601, 9.418, 22.228], [9.351, 0.069, 22.66], [9.389, 10.097, 15.449], [2.294, 2.255, 18.687], [7.687, 9.898, 17.891], [7.656, 3.276, 15.052], [9.377, 7.098, 18.918], [7.601, 0.389, 20.841], [0.809, 7.859, 18.367], [7.587, 8.04, 18.54], [9.35, 8.127, 22.598], [0.688, 8.751, 15.268], [2.183, 6.796, 19.085], [7.602, 4.172, 22.228], [5.953, 1.651, 18.914], [9.349, 5.321, 22.657], [6.694, 10.375, 15.15], [0.601, 4.17, 22.234], [5.838, 4.254, 18.844], [5.849, 2.881, 22.599], [4.448, 7.178, 16.503], [0.601, 0.387, 20.84], [0.602, 5.636, 20.841], [2.349, 2.881, 22.605], [9.352, 6.755, 21.128], [4.092, 8.166, 20.645], [9.33, 1.742, 19.029], [4.1, 5.64, 20.84], [9.122, 4.342, 18.694], [10.255, 7.328, 16.479], [6.18, 0.598, 16.952], [1.266, 1.159, 13.373], [7.398, 4.648, 13.404], [5.527, 5.482, 14.964], [0.672, 4.783, 17.352], [4.19, 2.77, 11.806], [1.416, 6.764, 13.246], [4.135, 2.081, 8.957], [9.3, 5.372, 13.57], [1.018, 4.437, 15.413], [7.82, 1.923, 16.841], [5.668, 1.033, 14.117], [1.652, 0.105, 15.057], [10.331, 7.966, 13.481]]}, "structure_after_r2SCAN": {"cell_angstrom": [10.5, 10.5, 28.0], "elements": "O O O O Si O O Si Si Si O O Si O O O O Si Si O O O O O Si Si O Si O O O O O Si Si Si O Si Si Si Si O O O O O O Si O O O O O O O O O O Si Si Si O O Si O O Si O O O Si O O O Hf O O Hf O O O Hf O O Hf O Hf Hf O O O O Hf Hf Hf O O O Hf Hf O O O O O O O Hf Hf Hf Hf O O Hf Hf O O O O Hf O O Hf Hf O Hf O Hf O O O Hf O O O O O O Hf O O O O O Mg Mg O O O Mg Li Li Li Mg O Li O O", "tags": "01001011111001110110111010011010100000000111001001101010000100000110111021211212122221222112111221122222221111111222111112112112121212122222121111111111111111", "positions_angstrom": [[6.782, 2.084, 7.578], [9.302, 8.605, 10.832], [2.41, 1.189, 8.376], [6.141, 0.869, 5.339], [2.875, 7.318, 15.569], [6.708, 7.78, 6.607], [5.0, 8.984, 10.906], [10.051, 2.142, 10.841], [10.177, 4.859, 9.833], [7.977, 0.24, 14.279], [2.341, 2.917, 12.514], [4.824, 8.987, 5.46], [7.979, 6.825, 7.025], [4.56, 4.456, 12.868], [4.674, 6.293, 9.902], [1.038, 4.637, 10.726], [10.348, 5.186, 8.26], [2.094, 0.509, 9.831], [8.545, 7.448, 9.988], [9.706, 1.882, 7.981], [0.99, 1.556, 10.306], [8.2, 9.848, 12.911], [9.274, 6.055, 10.442], [5.014, 4.557, 7.776], [4.959, 0.116, 11.062], [10.426, 5.354, 6.645], [1.465, 5.712, 6.193], [1.114, 3.934, 12.226], [1.98, 9.428, 9.494], [2.702, 5.34, 8.471], [9.44, 3.435, 10.056], [10.083, 3.88, 6.088], [10.393, 2.728, 12.317], [9.359, 0.531, 8.815], [7.016, 2.098, 5.966], [4.957, 0.007, 6.067], [5.346, 5.989, 5.517], [6.513, 0.741, 8.435], [1.21, 9.049, 8.099], [5.143, 7.518, 6.127], [9.977, 2.309, 6.434], [6.986, 7.419, 10.321], [0.265, 10.396, 12.316], [0.721, 5.054, 13.275], [9.336, 6.486, 6.15], [7.905, 10.429, 8.454], [3.447, 0.698, 10.645], [2.366, 6.455, 7.344], [0.948, 1.643, 6.1], [5.133, 1.032, 12.34], [5.837, 0.929, 9.879], [7.331, 5.355, 7.214], [1.928, 8.256, 16.561], [8.602, 1.874, 5.626], [4.103, 3.588, 9.985], [1.222, 7.476, 7.889], [6.362, 3.542, 5.565], [3.753, 7.246, 6.99], [2.174, 0.802, 6.78], [5.483, 7.367, 10.874], [5.979, 4.816, 6.495], [10.334, 9.829, 8.374], [5.356, 10.391, 7.664], [4.13, 4.898, 9.092], [1.809, 9.721, 6.751], [2.55, 5.742, 15.181], [5.771, 5.479, 13.287], [3.577, 0.885, 5.959], [9.088, 0.948, 10.363], [5.55, 6.832, 12.392], [9.626, 9.261, 12.34], [8.545, 7.534, 8.345], [7.435, 5.886, 20.659], [5.522, 2.865, 14.857], [2.184, 7.005, 20.956], [4.094, 4.416, 16.858], [2.241, 8.055, 14.221], [9.186, 1.753, 20.957], [9.256, 4.694, 15.148], [7.433, 8.412, 20.467], [7.164, 4.616, 16.657], [3.934, 4.421, 22.056], [3.925, 3.164, 20.472], [5.684, 8.377, 22.418], [2.183, 1.756, 20.957], [0.385, 10.094, 17.503], [5.686, 7.003, 20.95], [3.933, 9.67, 22.054], [2.186, 5.571, 22.485], [7.358, 7.096, 16.746], [0.109, 2.24, 16.759], [0.431, 8.411, 20.469], [9.208, 0.721, 17.191], [2.006, 1.409, 16.514], [5.552, 6.015, 17.097], [5.687, 5.569, 22.479], [0.432, 3.162, 20.474], [8.158, 1.836, 13.944], [3.879, 4.091, 14.908], [5.685, 1.754, 20.955], [9.185, 3.126, 22.427], [2.181, 8.378, 22.425], [5.684, 0.318, 22.482], [2.185, 0.32, 22.483], [3.933, 0.639, 20.663], [7.433, 3.161, 20.471], [5.781, 7.229, 18.761], [9.03, 5.811, 16.841], [7.334, 3.362, 18.37], [0.22, 3.473, 18.387], [4.164, 3.055, 18.346], [3.983, 1.473, 16.909], [2.174, 2.972, 15.252], [0.434, 9.667, 22.054], [7.435, 9.666, 22.052], [9.185, 0.316, 22.484], [9.268, 10.33, 15.263], [2.123, 2.467, 18.532], [7.568, 10.115, 17.746], [7.476, 3.447, 14.912], [9.219, 7.318, 18.742], [7.435, 0.637, 20.665], [0.652, 8.065, 18.203], [7.432, 8.254, 18.371], [9.183, 8.375, 22.422], [0.539, 8.945, 15.123], [2.025, 7.005, 18.903], [7.436, 4.42, 22.052], [5.798, 1.883, 18.727], [9.183, 5.569, 22.481], [6.578, 10.537, 15.039], [0.435, 4.418, 22.058], [5.675, 4.48, 18.692], [5.683, 3.129, 22.423], [4.299, 7.392, 16.289], [0.435, 0.635, 20.664], [0.436, 5.884, 20.665], [2.183, 3.128, 22.429], [9.186, 7.002, 20.952], [3.926, 8.414, 20.469], [9.163, 1.97, 18.85], [3.933, 5.888, 20.664], [8.959, 4.563, 18.514], [10.092, 7.526, 16.304], [6.04, 0.809, 16.839], [1.183, 1.288, 13.307], [7.251, 4.815, 13.242], [5.414, 5.635, 14.863], [0.512, 5.012, 17.186], [4.189, 2.863, 11.815], [1.248, 6.916, 13.129], [4.125, 2.033, 9.056], [9.138, 5.496, 13.41], [0.854, 4.608, 15.282], [7.674, 2.13, 16.662], [5.433, 1.119, 14.111], [1.557, 0.271, 14.949], [10.161, 8.096, 13.373]]}, "run_times": ["melt and quench of 2 cells with the learned potential PET-MAD, 64 runs (158 atoms): 2,810 to 4,881 s each on 4 vCPUs (AMD EPYC, Intel Xeon).", "r²SCAN relaxation, 128 runs (158 atoms): 86 to 916 s each on 16 vCPUs (AMD EPYC, Intel Xeon).", "HSE06 single point, 4 runs (158 atoms): 367 to 1,049 s each on 16 vCPUs (AMD EPYC, Intel Xeon)."]}